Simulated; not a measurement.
{"formula": "CsNaOs2O8", "space_group": "P-3m1", "property": "electric field gradients and quadrupole couplings", "method": {"name": "r²SCAN", "program": "dft", "known_error": "These runs use the DFT code's usual PAW data, as the ground state did."}, "notes": ["The gradients are for atoms at rest. Vzz is the tensor's principal value of largest size. A coupling is the size of eQVzz/h, for the isotope's tabulated quadrupole moment Q (Stone, IAEA, INDC(NDS)-0833, 2021). A site's number counts its element's sites in the structure's order.", "Spin–orbit coupling is left out, which can move the gradients at and beside Os. In our tests it moved some heavy elements' by next to nothing, and Bi's in Bi₂Se₃ by over half.", "We haven't compared a gradient at Os with measurement, so the known error doesn't cover it.", "The gradient at Os depends on how its open d shell is filled, which spin–orbit coupling, left out here, can change. In our tests on four salts of Fe with nearly degenerate d orbitals, the splittings were mostly 1.6 to 3 times too large.", "The remaining notes are on the crystal's structure and ground state.", "The magnetic orders were compared without spin–orbit coupling, which is strong on Os, and can change which is lowest.", "r²SCAN can choose the wrong magnetic order, or give one to a crystal that really has none."], "caution": "Some of these results are doubtful; see the notes after them.", "structure": {"cell": {"a": 6.025, "c": 8.108}, "sites": [["Cs", "1a", 0, 0, 0], ["Na", "1b", 0, 0, 0.5], ["Os", "2d", "1/3", "2/3", 0.2513], ["O", "2d", "1/3", "2/3", 0.0362], ["O", "6i", 0.175, 0.825, 0.3182]], "relaxed_in": "r²SCAN", "starting_structure": "a calculated one from the Alexandria database"}, "values": {"sites": {"Cs": {"Vzz_1e21_V_per_m2": -8.71, "asymmetry": 0.06, "isotope": "133Cs", "quadrupole_coupling_size_MHz": 0.723, "highest_NQR_line_MHz": 0.155}, "Na": {"Vzz_1e21_V_per_m2": -0.173, "asymmetry": 0.37, "isotope": "23Na", "quadrupole_coupling_size_MHz": 0.434, "highest_NQR_line_MHz": 0.222}, "Os": {"Vzz_1e21_V_per_m2": 27.0, "asymmetry": 0.13, "Vzz_axis": "at 54° to its shortest bond (to O)", "isotope": "189Os", "quadrupole_coupling_size_MHz": 562, "highest_NQR_line_MHz": 282}, "O1": {"Vzz_1e21_V_per_m2": -7.47, "asymmetry": 0.85, "isotope": "17O", "quadrupole_coupling_size_MHz": 4.63, "highest_NQR_line_MHz": 1.25}, "O2": {"Vzz_1e21_V_per_m2": -6.87, "asymmetry": 0.88, "isotope": "17O", "quadrupole_coupling_size_MHz": 4.25, "highest_NQR_line_MHz": 1.15}}}, "ground_state": {"method": "r²SCAN", "program": "dft", "energy_above_hull_meV_per_atom": 35, "magnetic_order": "antiferromagnetic", "kind_of_order_is_decided_in_this_method": false}, "notes_on_the_results": {"notes": ["By Löwdin's projections in the DFT code, Os's d orbitals hold 5.55 electrons, and dxy + dx²−y² − (dxz + dyz)/2 − dz² is +0.36, with z along the axis of Vzz. These counts move charge from anions to cations, so they compare only between sites with like neighbours, and to about 0.03 electron. A positive imbalance makes Vzz more positive, but uneven p orbitals, which aren't counted, often outweigh it.", "The gradients are those of the magnetic state, whose order, uneven filling of the orbitals or slight distortion can give a site a gradient or an asymmetry that the structure's symmetry forbids. Where it makes a site's atoms differ, the largest is given. Vzz runs from −6.87 to −6.63 at O2. An NQR line leaves out the hyperfine field of that order, which would split it.", "Where the asymmetry is near 1, Vzz's sign and axis say little.", "The remaining notes are on the crystal's structure and ground state.", "The magnetic order is undecided, since the lowest states are too close to rank with confidence.", "In its magnetic order, a distortion strains the crystal by up to 1.0% and shifts atoms by up to 0.08 Å, which is averaged out in the structure that is given.", "Without a U, the gap in r²SCAN of a compound with moments on an open d shell can be several times too narrow."]}, "run_times": {"this_property": ["r²SCAN single point with electric field gradients (24 atoms, 144 k-points, spin-polarised): 18 s on 16 vCPUs (AMD EPYC).", "r²SCAN single point (24 atoms, 144 k-points, spin-polarised): 2.0 min on 16 vCPUs (Intel Xeon).", "Together these used 37 vCPU-minutes."]}}